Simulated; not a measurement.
{"formula": "MnPt12Ga3", "space_group": "P4/mmm", "property": "relaxed structure and formation energy", "method": {"name": "r²SCAN", "program": "our DFT code", "known_error": "On magnetic metals in our tests, it missed measured formation enthalpies by 0.08 eV per atom and volumes by 2% on average. Its competing phases and elements may have used any of our builds. Put on one zero, their energies agreed within 0.13 meV per atom in nine of ten, but about one magnetic run in fifty ended in another state."}, "notes": ["A learned potential took the relaxation's first steps, and DFT finished it. No distortion of lower symmetry was looked for, except any that an order of spins or orbitals brings, so the crystal may be unstable against one.", "The values with spin–orbit coupling rest on a further run, with no atom moved and the spins started along c. All the others leave it out. In our tests on six compounds, our DFT code and VASP differed by 0.01 eV per atom on average in the coupling's effect on the formation energy.", "The hull is built from a list of measured and predicted phases of these elements, in the same method. Most of those were relaxed by a learned potential and then loosely by DFT, which in a few left the potential's cell as it was.", "In our tests the cohesive energies of 22 transition metals missed by 0.4 eV per atom on average, and a compound carries its elements' errors in proportion.", "The states at the Fermi level are averaged over about 0.1 eV.", "A label such as Pt1 counts that element's sites, in the structure's order.", "The formation energy is relative to antiferromagnetic δ-Mn (lower in r²SCAN than its usual form), fcc Pt and α-Ga.", "Our list of phases has no other structure of this formula, so none was compared.", "r²SCAN can give a metal moments that are too large, or that the real one lacks, and can choose the wrong order."], "caution": "Some of these results are doubtful; see the notes after them.", "structure": {"cell": {"a": 3.912, "c": 15.621}, "sites": [["Mn", "1a", 0, 0, 0], ["Pt", "1c", 0.5, 0.5, 0], ["Pt", "1d", 0.5, 0.5, 0.5], ["Pt", "2h", 0.5, 0.5, 0.2504], ["Pt", "4i", 0, 0.5, 0.1253], ["Pt", "4i", 0, 0.5, 0.375], ["Ga", "1b", 0, 0, 0.5], ["Ga", "2g", 0, 0, 0.2505]], "relaxed_in": "r²SCAN", "before_relaxation": {"source": "a calculated one from the Alexandria database", "space_group": "P4/mmm", "cell": {"a": 3.952, "c": 15.678}, "sites": [["Mn", "1a", 0, 0, 0], ["Pt", "1c", 0.5, 0.5, 0], ["Pt", "1d", 0.5, 0.5, 0.5], ["Pt", "2h", 0.5, 0.5, 0.2494], ["Pt", "4i", 0, 0.5, 0.124], ["Pt", "4i", 0, 0.5, 0.3745], ["Ga", "1b", 0, 0, 0.5], ["Ga", "2g", 0, 0, 0.25]]}}, "values": {"formation_energy_eV_per_atom": -0.466, "energy_above_hull_meV_per_atom": 22, "cohesive_energy_eV_per_atom": 5.46, "band_gap_eV": 0.0, "states_at_fermi_level_per_eV_per_atom": 0.76, "unenhanced_sommerfeld_coefficient_mJ_per_K2_per_mol_of_atoms": 1.79, "density_g_per_cm3": 18.1, "volume_Å3_per_atom": 14.94, "magnetic_order": "antiferromagnetic", "kind_of_order_is_decided_in_this_method": false, "net_moment_μB_per_formula_unit": 0.0, "formation_energy_with_spin_orbit_eV_per_atom": -0.439, "band_gap_with_spin_orbit_eV": 0.0, "states_at_fermi_level_with_spin_orbit_per_eV_per_atom": 0.75, "dimensions_of_bonding": 3, "is_polar": false, "nearest_neighbours_Å": {"Pt–Ga": 2.76, "Pt–Pt": 2.76, "Mn–Pt": 2.77}, "neighbours": {"Mn": "12 Pt at 2.77 Å [cuboctahedron]", "Pt1": "4 Mn at 2.77 Å and 8 Pt at 2.77 Å [cuboctahedron]", "Pt2, Pt3 and Pt5": "8 Pt at 2.76 to 2.77 Å and 4 Ga at 2.76 to 2.77 Å [cuboctahedron]", "Pt4": "8 Pt (2 at 2.76 and 6 at 2.77 Å), 2 Ga at 2.77 Å and 2 Mn at 2.77 Å [cuboctahedron]", "Ga1 and Ga2": "12 Pt at 2.76 to 2.77 Å [cuboctahedron]"}, "shortest_distances_of_other_pairs_Å": {"Ga–Ga": 3.9, "Mn–Mn": 3.91, "Mn–Ga": 3.91}, "lowest_mixture_of_other_formulas": [{"formula": "Pt3Ga", "space_group": "P4/mbm", "share_of_atoms": 0.75, "formation_energy_eV_per_atom": -0.48, "structure_is_from": "the Materials Project"}, {"formula": "MnPt3", "space_group": "Pm-3m", "share_of_atoms": 0.25, "formation_energy_eV_per_atom": -0.515, "structure_is_from": "the Materials Project"}], "energy_above_that_mixture_meV_per_atom": 22}, "notes_on_the_results": {"notes": ["The relaxed crystal is itself among the listed phases, one from Alexandria.", "The magnetic order is undecided, since the lowest states are too close to rank with confidence."]}, "run_times": {"relaxation_and_ground_state": ["The learned potential PET-OMat, first guess at the structure, which DFT may not use (16 atoms): 8 s on 4 vCPUs (Intel Xeon).", "Our DFT code, r²SCAN single point, 3 runs (16 atoms, spin-polarised): from 18 s (32 k-points) to 30 s (200 k-points, light settings) on 4 vCPUs (AMD EPYC), summing to 74 s.", "Our DFT code, r²SCAN single point, 11 runs (spin-polarised): from 10 s (16 atoms, 243 k-points, light settings) to 2.2 min (64 atoms, 64 k-points, light settings) on 16 vCPUs, summing to 8.3 min.", "Our DFT code, r²SCAN relaxation (16 atoms, 196 k-points, spin-polarised, 6 steps): 21 s on 16 vCPUs (AMD EPYC).", "Our DFT code, r²SCAN single point with band energies (32 atoms, 576 k-points, bands at 77 k-points, spin-polarised): 1.7 min on 16 vCPUs (AMD EPYC).", "Our DFT code, r²SCAN single point with density of states (32 atoms, 64 k-points, 512-point k-mesh for the density of states, spin-polarised): 57 s on 16 vCPUs (AMD EPYC).", "Our DFT code, r²SCAN+SOC single point with density of states (32 atoms, 64 k-points, 512-point k-mesh for the density of states): 4.5 min on 16 vCPUs (AMD EPYC).", "Together these used 4.3 vCPU-hours."]}}